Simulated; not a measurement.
{"formula": "Mg3ZnO4", "space_group": "Pm-3m", "property": "point defect", "of": {"defect": "Al on Mg's site"}, "method": {"name": "DD-RSH-CAM supercell at one k-point, with the atoms held where r²SCAN left them after a search in PBEsol, and corrected for its size", "program": "VASP 6.6.1, with our DFT code for the band gap and the permittivities, and pydefect 0.10.1 for the correction", "known_error": "Seventeen donors' levels were 0.19 eV from measured ones on average, but the six deeper than 0.1 eV were 0.4 off and the worst 1.7."}, "notes": ["Charges from +1 to −1 were calculated, in a supercell of 96 atoms whose images lie 10.3 Å apart. There, at one mean-value k-point, away from Γ, VASP relaxed nine defect structures with PBEsol, and then, with r²SCAN, the best at each charge that the defect held. A relaxation stops, often at its first step in the second functional, once it is predicted to gain under 4 meV more in the first or 8 meV in the second, and that gain is counted. One that runs out of steps may have up to 50 meV left. The size correction (after Kumagai and Oba) uses a static permittivity of 12.3.", "Only the nearest neighbours are listed, so longer bonds may be left out.", "The remaining notes are on the crystal's structure and ground state.", "The gap in r²SCAN is typically 20 to 30% too narrow, by our tests."], "caution": "Some of these results are doubtful; see the notes after them.", "values": {"host_band_gap_eV": 6.17, "stable_charges": [1, 0], "transition_levels": [{"charges": "+1/0", "above_valence_band_eV": 6.14, "below_conduction_band_eV": 0.03, "kind": "shallow donor"}]}, "structure": {"cell": {"a": 4.223}, "sites": [["Mg", "3c", 0, 0.5, 0.5], ["Zn", "1a", 0, 0, 0], ["O", "1b", 0.5, 0.5, 0.5], ["O", "3d", 0.5, 0, 0]], "relaxed_in": "r²SCAN", "starting_structure": "a calculated one from the Materials Project"}, "ground_state": {"method": "r²SCAN", "program": "our DFT code", "energy_above_hull_meV_per_atom": 22, "magnetic_order": "none"}, "notes_on_the_results": {"notes": ["VASP then ran DD-RSH-CAM on two of the defect's structures and on the perfect cell, with the atoms held. Those are the states that were stable in r²SCAN or might become so, and the hybrid hasn't tested any other charge. The valence-band top is the perfect cell's highest level, moved by r²SCAN's step from its k-point to the true top, and the gap of 6.2 eV is DD-RSH-CAM's by our DFT code. DD-RSH-CAM's share of exact exchange falls from 100% at short range to 29% at long range, which is the inverse of the crystal's electronic permittivity, and is half way between at 0.3 Å.", "As the Fermi level rises through the gap, the defect's charge goes from +1 to 0. (+1/0) is shallow: no deeper state of its electron was found, and a hydrogen-like model with a calculated band mass of 0.3 free-electron masses binds it by roughly 0.027 eV. No negative state was found to be stable in the gap.", "Counting from the valence-band top, the study from r²SCAN's energies, in HSE06's gap of 4.2 eV, has (+1/0) shallow, about 0.027 eV from the conduction-band bottom by a hydrogen-like model.", "At a charge of +1, it has 6 O at 1.98 Å, where Mg had 6 O at 2.11 Å.", "In DD-RSH-CAM some of the charge is in a band at a charge of 0, so that state is left out.", "At a charge of −1 the extra electrons spread widely from each of the search's usual starting structures that settled in PBEsol, whose conduction band lies too low. So three distorted starting structures were relaxed again at a k-point where that band lies 1.09 eV higher. None gave a settled structure with those electrons localised in the gap. A DX centre isn't ruled out.", "These further numbers aren't settled. A state at a charge of 0 isn't counted, since some of the charge is in a band. If it is counted, then by DD-RSH-CAM's own states, at +1 and 0, (+1/0) lies 0.18 eV inside the conduction band. The energy of so spread an electron depends on the cell. At its one k-point, the perfect crystal's lowest empty level lies 0.91 eV above the conduction-band bottom, and the electron gains up to 0.53 eV by exchange with itself.", "A shallow level's depth isn't the hybrid's own, since the model takes its mass and permittivity from the study in r²SCAN. In our tests on nine oxides of Zn, Cd or main-group metals, DD-RSH-CAM's gap was always wider than the measured one, by 0.7 eV on average. So this gap may be too wide, and levels may lie nearer one edge or both than is given."]}, "run_times": {"this_property": ["Our DFT code, r²SCAN DFPT permittivity and Born charges with their ground state (8 atoms, 128 k-points, further k-points of its own for the field's response): 9 s on 4 vCPUs (AMD EPYC).", "Our DFT code, RPA@r²SCAN dielectric matrix at one q-point with its ground state (8 atoms, 2×2×2 k-mesh, 676 empty bands, 150 eV screening cutoff): 5 s on 4 vCPUs (AMD EPYC).", "Our DFT code, DD-RSH-CAM single point (8 atoms, 5×5×5 k-mesh): 5 s on 16 vCPUs (AMD EPYC).", "Our DFT code, DD-RSH-CAM's screened stand-in single point with band energies (8 atoms, 5×5×5 k-mesh, bands at 1 k-point): 15 s on 16 vCPUs (AMD EPYC).", "Our DFT code, r²SCAN single point (8 atoms, 128 k-points): 4 s on 4 vCPUs (AMD EPYC).", "Our DFT code, HSE06 single point with band energies (8 atoms, 5×5×5 k-mesh, bands at 1 k-point): 11 s on 16 vCPUs (AMD EPYC).", "Our DFT code, r²SCAN single point with band energies (8 atoms, 256 k-points, bands at 4 k-points): 3 s on 4 vCPUs (Intel Xeon 6975P-C).", "Our DFT code, r²SCAN DFPT Γ-point phonons, permittivity and Born charges with their ground state (8 atoms, 128 k-points, further k-points of its own for the field's response): 25 s on 4 vCPUs (Intel Xeon 6975P-C).", "pydefect, finite-size charge corrections, 9 runs: 2 to 4 s each on 4 vCPUs, summing to 27 s.", "Its runs, timed or not, include those on the perfect crystal, and the semilocal search for the defect's structures."]}}